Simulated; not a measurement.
{"formula": "Cd2ScPaO6", "space_group": "R3", "property": "band gap", "method": {"name": "HSE06, without phonons or spin–orbit coupling, but for the values that name the coupling", "program": "dft", "known_error": "In our three tests on gaps that end in an empty f level, HSE06 without spin–orbit coupling lay 0 to 1.1 eV above the measured optical gap."}, "notes": ["The change that spin–orbit coupling makes to the gap is from HSE06 made self-consistent with it.", "Coordinates of k are in the reciprocal axes of the conventional cell.", "The remaining notes are on the crystal's structure and ground state.", "Few compounds of Pa have been made, so a missing competing phase is likelier than usual."], "structure": {"cell": {"a": 5.637, "c": 14.814}, "sites": [["Cd", "3a", 0, 0, 0], ["Cd", "3a", 0, 0, 0.5003], ["Sc", "3a", 0, 0, 0.2207], ["Pa", "3a", 0, 0, 0.7204], ["O", "9b", 0.0532, 0.3446, 0.2926], ["O", "9b", 0.0568, 0.7005, 0.7946]], "relaxed_in": "r²SCAN", "starting_structure": "a calculated one from the Alexandria database"}, "values": {"band_gap_eV": 4.13, "gap_type": "indirect", "valence_top_at": "zone-boundary point k = (0.5, 0, 0.5)", "conduction_bottom_at": "Γ", "least_direct_gap_eV": 4.26, "least_direct_gap_at": "Γ", "band_gap_with_spin_orbit_eV": 4.04, "least_direct_gap_with_spin_orbit_eV": 4.25}, "ground_state": {"method": "r²SCAN", "program": "dft", "energy_above_hull_meV_per_atom": 51, "band_gap_eV": 3.16, "band_gap_with_spin_orbit_eV": 3.07, "magnetic_order": "none"}, "run_times": {"this_property": ["HSE06 single point with band energies, 2 runs (10 atoms): 22 s (3×3×3 k-mesh, bands at 1 k-point) and 30 s (50 k-points, bands at 2 k-points) on 16 vCPUs (Intel Xeon).", "HSE06+SOC single point with band energies (10 atoms, 3×3×3 k-mesh, bands at 1 k-point): 90 s on 16 vCPUs (Intel Xeon).", "Together these used 38 vCPU-minutes."]}}